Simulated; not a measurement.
{"material": "amorphous Hf₅₃Ta₂₆Si₁₂Ti₉ oxide", "family": "amorphous high-κ oxides", "design": {"base": "Hf", "second": "Si", "second_percent": 12, "third": "Ta", "third_percent": 26, "fourth": "Ti", "fourth_percent": 9, "nitrogen": 0}, "nominal_atomic_percent": {"Hf": 16.93, "O": 68.05, "Si": 3.83, "Ta": 8.31, "Ti": 2.88}, "method": "One cell of this glass, which learned potentials quenched from the melt and DFT then relaxed. One cell's values scatter about the glass's. Springs kept the hot anions from pairing. So fast a quench leaves more disorder than a real glass has, and the composition may really crystallise or unmix. VASP then calculated the cells in r²SCAN+rVV10 at one k-point, without spin. A cell counts as relaxed if no force is over 0.15 eV/Å. A learned potential proposes how the ions follow a strain or a field, and directions in which it slides are pinned. That can leave one cell's modulus a fifth too high. The moduli are Voigt's averages, an upper bound. Neighbours are counted within 1.32 times the cation's usual distance to its three nearest anions, and their means are over the cations. The mean bond length averages each kind of bond's median. The formation energy is from the elements' crystals and molecules, whose runs had their own cutoff and k-meshes, with no correction. The electrons' responses are plain r²SCAN's. The spectrum is of independent electrons on a finer mesh, with the empty bands raised by HSE06's shift. Tauc's line is fitted where α is 30,000 to 200,000 per cm, and no gap is given where it ends well below the cells' lowest transitions. The index is at 633 nm, from ε∞ in a finite field, with that spectrum's dispersion.", "check_against_measurements": {"summary": "Against measurements on dense films and bulk glasses of oxides and oxynitrides, this method's mean error, and its root-mean-square error in a change, were: density 1% low and 5% (45 cases); Young's modulus 18% low and 21% (29 cases); index 1% high and 3% (34 cases); dielectric constant κ 3% low and 37% (76 cases); Tauc gap 13% low and 23% (31 cases, and 1 with no value). Over amorphous materials of all sorts, they were 1% high and 2% for 50 bond lengths, and 1% high and 13% for 53 coordination numbers. No formation energy or thermal conductivity was compared.", "properties": {"density": {"bar": "met", "least_change_taken_as_resolved": "12%"}, "Young's modulus": {"bar": "missed, with an error in a change of 21% (23% among films), against a bar of 11% and 64% for predicting no change", "least_change_taken_as_resolved": "26%"}, "refractive index": {"bar": "missed, with an error in a change of 4.1% among films, against a bar of 3.5% and 19% for predicting no change", "least_change_taken_as_resolved": "7%"}, "dielectric constant κ": {"bar": "missed, with an error in a change of 37% (45% among films), against a bar of 15% and 90% for predicting no change", "least_change_taken_as_resolved": "57%"}, "Tauc gap": {"bar": "missed, with an error in a change of 23%, against a bar of 9% and 39% for predicting no change", "least_change_taken_as_resolved": "26%"}, "mean bond length": {"bar": "missed, with an error in a change of 2.7% among films, against a bar of 2% and 22% for predicting no change", "least_change_taken_as_resolved": "4%"}, "mean coordination number": {"bar": "missed, with an error in a change of 13% (15% among films), against a bar of 10% and 69% for predicting no change", "least_change_taken_as_resolved": "17%"}}}, "atoms_in_the_cell": {"Hf": 17, "O": 68, "Si": 4, "Ta": 8, "Ti": 3}, "density_g_per_cm3": 7.77, "youngs_modulus_gpa": 130.839, "mean_coordination": 6.0, "mean_bond_length_angstrom": 2.023, "formation_energy_ev_per_atom": -3.396, "static_dielectric_constant": 18.414, "refractive_index": 2.074, "tauc_gap_ev": 4.255, "bulk_modulus_gpa": 120.356, "shear_modulus_gpa": 49.605, "electronic_dielectric_constant": 4.156, "hse06_gap_between_levels_at_gamma_ev": 4.455, "failures": [], "structure_from_the_learned_potential": {"cubic_cell_side_angstrom": 10.782, "positions_angstrom": {"Hf": [[9.408, 7.081, 7.523], [8.898, 9.829, 9.549], [4.9, 3.148, 1.007], [5.252, 9.775, 9.871], [8.702, 0.666, 4.241], [3.617, 10.644, 4.826], [0.728, 0.845, 7.159], [7.375, 1.934, 9.763], [1.483, 4.616, 6.097], [9.578, 5.657, 4.351], [2.598, 0.831, 1.594], [1.58, 8.182, 6.151], [1.946, 6.423, 9.195], [10.34, 4.414, 9.452], [1.614, 9.815, 9.736], [0.984, 4.394, 1.705], [0.773, 2.127, 4.175]], "O": [[4.306, 6.089, 4.028], [10.559, 8.473, 6.833], [10.678, 10.324, 8.692], [7.07, 7.38, 1.683], [1.496, 4.076, 3.831], [7.782, 2.138, 7.828], [2.033, 8.326, 8.324], [8.66, 5.91, 0.165], [7.314, 9.582, 3.147], [3.13, 2.272, 10.78], [5.15, 3.614, 3.175], [6.758, 1.917, 1.018], [0.05, 8.343, 2.096], [3.406, 10.404, 10.549], [1.263, 4.741, 8.079], [4.124, 7.762, 1.913], [3.856, 5.856, 9.156], [9.089, 8.737, 0.354], [0.312, 6.284, 5.597], [9.116, 4.798, 7.635], [2.116, 0.801, 8.647], [3.2, 4.125, 1.696], [3.75, 3.054, 7.709], [10.149, 1.18, 5.671], [5.421, 2.607, 9.793], [9.623, 9.467, 4.371], [8.807, 7.35, 3.441], [2.559, 1.149, 3.717], [1.185, 2.302, 2.003], [10.361, 3.274, 0.479], [1.843, 10.363, 6.076], [10.287, 3.906, 5.407], [5.911, 9.685, 1.009], [8.381, 6.923, 5.765], [6.724, 1.455, 3.754], [2.465, 9.741, 2.223], [10.564, 6.49, 9.069], [3.391, 3.978, 5.332], [4.419, 1.399, 5.745], [2.064, 6.126, 2.572], [1.536, 2.428, 6.122], [5.222, 8.032, 9.151], [5.771, 3.631, 5.998], [1.187, 5.159, 10.654], [10.163, 5.583, 2.377], [5.411, 6.501, 7.031], [3.722, 8.702, 5.641], [7.066, 10.661, 9.562], [8.194, 3.801, 9.897], [0.782, 0.264, 0.476], [4.593, 1.265, 1.842], [9.759, 2.356, 3.145], [6.228, 4.656, 0.761], [0.174, 0.191, 3.092], [8.274, 8.361, 8.424], [1.376, 8.569, 4.125], [6.038, 7.822, 4.464], [6.602, 5.796, 9.216], [7.681, 10.164, 5.667], [8.1, 2.436, 5.325], [7.768, 4.754, 4.041], [9.144, 1.084, 10.45], [2.721, 6.413, 6.292], [10.465, 2.568, 8.161], [8.548, 0.514, 2.088], [4.791, 0.334, 8.432], [1.863, 7.923, 0.056], [4.949, 10.085, 3.41]], "Si": [[0.135, 9.352, 3.394], [5.255, 6.496, 8.648], [7.323, 5.069, 10.465], [4.292, 2.937, 6.189]], "Ta": [[2.206, 7.904, 1.933], [6.391, 0.394, 2.171], [8.955, 7.26, 1.515], [7.809, 8.546, 4.794], [6.646, 3.354, 4.369], [9.128, 3.047, 6.881], [10.138, 1.446, 1.32], [3.771, 1.744, 9.057]], "Ti": [[4.45, 7.031, 5.594], [3.408, 4.669, 3.46], [5.711, 8.354, 2.577]]}}, "structure_relaxed_by_dft": {"cubic_cell_side_angstrom": 10.758, "positions_angstrom": {"Hf": [[9.422, 7.072, 7.473], [8.85, 9.803, 9.501], [4.882, 3.142, 1.012], [5.225, 9.751, 9.847], [8.668, 0.684, 4.245], [3.604, 10.62, 4.787], [0.718, 0.827, 7.15], [7.353, 1.931, 9.75], [1.483, 4.599, 6.1], [9.545, 5.654, 4.361], [2.587, 0.831, 1.602], [1.578, 8.17, 6.146], [1.936, 6.409, 9.188], [10.319, 4.402, 9.433], [1.605, 9.796, 9.713], [0.973, 4.379, 1.704], [0.768, 2.129, 4.175]], "O": [[4.303, 6.083, 4.004], [10.527, 8.52, 6.789], [10.646, 10.305, 8.678], [7.066, 7.34, 1.69], [1.481, 4.083, 3.826], [7.774, 2.107, 7.809], [2.021, 8.304, 8.296], [8.673, 5.889, 0.163], [7.309, 9.536, 3.125], [3.103, 2.262, 0.007], [5.126, 3.599, 3.163], [6.744, 1.907, 1.014], [0.042, 8.347, 2.07], [3.391, 10.373, 10.545], [1.271, 4.721, 8.081], [4.118, 7.727, 1.883], [3.846, 5.828, 9.142], [9.058, 8.712, 0.324], [0.275, 6.283, 5.674], [9.096, 4.784, 7.623], [2.109, 0.784, 8.62], [3.174, 4.102, 1.692], [3.733, 3.072, 7.682], [10.119, 1.19, 5.666], [5.402, 2.611, 9.773], [9.603, 9.482, 4.367], [8.82, 7.356, 3.447], [2.572, 1.192, 3.709], [1.172, 2.299, 2.003], [10.334, 3.262, 0.482], [1.837, 10.35, 6.023], [10.279, 3.898, 5.398], [5.897, 9.643, 0.999], [8.35, 6.892, 5.748], [6.703, 1.453, 3.743], [2.497, 9.722, 2.293], [10.558, 6.487, 9.029], [3.386, 3.97, 5.306], [4.416, 1.397, 5.712], [2.068, 6.112, 2.556], [1.535, 2.426, 6.12], [5.196, 8.013, 9.119], [5.77, 3.632, 5.988], [1.168, 5.164, 10.644], [10.141, 5.58, 2.386], [5.397, 6.467, 7.013], [3.713, 8.682, 5.614], [7.028, 10.642, 9.536], [8.184, 3.787, 9.871], [0.785, 0.245, 0.487], [4.584, 1.251, 1.833], [9.729, 2.353, 3.139], [6.232, 4.631, 0.781], [0.21, 0.202, 3.078], [8.254, 8.337, 8.368], [1.349, 8.511, 4.11], [6.028, 7.799, 4.451], [6.595, 5.794, 9.216], [7.652, 10.162, 5.66], [8.086, 2.444, 5.307], [7.752, 4.755, 4.02], [9.121, 1.071, 10.42], [2.713, 6.389, 6.257], [10.449, 2.547, 8.162], [8.536, 0.501, 2.093], [4.762, 0.338, 8.408], [1.851, 7.917, 0.062], [4.962, 10.055, 3.398]], "Si": [[0.131, 9.341, 3.386], [5.245, 6.47, 8.634], [7.323, 5.058, 10.457], [4.288, 2.934, 6.167]], "Ta": [[2.205, 7.892, 1.938], [6.377, 0.372, 2.163], [8.962, 7.246, 1.515], [7.801, 8.537, 4.789], [6.632, 3.346, 4.351], [9.114, 3.029, 6.869], [10.119, 1.428, 1.311], [3.758, 1.759, 9.035]], "Ti": [[4.446, 7.015, 5.577], [3.395, 4.667, 3.449], [5.703, 8.301, 2.571]]}}, "run_times": ["melt and quench on the learned potential PET-MAD-S 1.6 (with VASP's single points, to correct its pressure), 6 runs (100 to 101 atoms): 7,405 to 10,725 s each on 4 vCPUs (AMD EPYC).", "r²SCAN+rVV10 relaxation in VASP, 6 runs (100 to 101 atoms): 395 to 1,835 s each on 16 vCPUs (AMD EPYC).", "r²SCAN response to a field in VASP, 4 runs (100 atoms): 1,629 to 2,803 s each on 16 vCPUs (AMD EPYC).", "r²SCAN+rVV10 force constants in VASP, 4 runs (100 atoms): 763 to 1,117 s each on 16 vCPUs (AMD EPYC).", "r²SCAN+rVV10 elastic constants in VASP, 6 runs (100 to 101 atoms): 1,047 to 2,246 s each on 16 vCPUs (AMD EPYC).", "HSE06 levels in VASP, 4 runs (100 atoms): 137 to 278 s each on 16 vCPUs (AMD EPYC, Intel Xeon).", "r²SCAN optical spectrum in VASP, 4 runs (100 atoms): 725 to 1,131 s each on 16 vCPUs (AMD EPYC)."]}